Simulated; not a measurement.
{"film": "amorphous In–Zn oxide (In:Zn = 2:1)", "defect": "an oxygen vacancy", "method": "Plane-wave PAW DFT in VASP 6.6.1, with the potentials In_d, Ga_d_GW, Zn, O and H, at 450 eV, in a periodic amorphous cell of about 72 metal atoms, made self-consistent at the one k-point (¼, ¼, ¼). Each run begins with a rough one in PBEsol, which in a charged cell gives a BRMIX warning, as it starts from neutral atoms. Every run is a single point at a structure that r²SCAN relaxed in our DFT code, in a cell that a learned potential had quenched. A defect's structure is a minimum from a search about one site. It needn't be the lowest there, nor its charge the stable one. The cell has one defect for about 100 O, and a uniform background cancels any charge. Its O are matched to the perfect film's by the least movement, which also names any vacant site, and a distance from the defect is from the nearest of that site and its H. The O K edge is the absorption of X-rays by one O's 1s electron, in the dipole approximation, as the mean of three polarisations. The cell is made self-consistent, without spin, with a whole 1s electron or half of one taken from that O and from the cell, in the meta-GGA r²SCAN or LAK. With that density held, the empty levels are found at four special k-points. A line's energy is its level, plus the cost in total energy of the whole hole in the same functional, plus one constant for each method, which puts crystalline ZnO's highest peak at 537.6 eV, the median of seven published spectra, which span 1.1 eV. Lines are Gaussians, 1 eV wide at half height, and there are no vibrations or excitations of a second electron. Everything is for 528 to 548 eV. The edge is where the cross-section first reaches 0.25 Mb, the mean energy is weighted by it, and a peak is a maximum that stands out by 3% of the highest. An initial-state shift is the depth of r²SCAN's 1s level with no hole, less the mean in the perfect cell. For that, the levels of the half of the atoms that lie furthest from the defect are aligned with the perfect cell's. The O is the hydroxyl's, or at a vacancy the one within 4 Å whose level the vacancy changes most, up or down. It's compared with the O at the same site of the perfect film. A film's spectrum would be the mean over all its O. The initial-state shifts aren't corrected for the charged defect's periodic images or background. In, Ga and Zn count as bonded to O within 2.65, 2.35 and 2.5 Å, and to H within 2.45, 2.2 and 2.25, and H to O within 1.3.", "film's_making": "The film is modelled by 8 cubic, periodic and stoichiometric cells of 168 atoms, with no surface and no hydrogen of their own. A learned potential cooled each from a melt, at 30 K/ps from 1,900 to 700 K, at no pressure. Most compositions were cooled more slowly, but those like this one then tend to crystallise. r²SCAN relaxed the cells to zero pressure, though a cube keeps a shear stress of about 1 GPa, and aged them: it put a vacancy (neutral, and +2) or a proton at each O, or a hydride beside each metal atom, relaxed, undid that and relaxed again, and kept any form that was over 0.04 eV lower with no O–O or metal–metal bond. A wider search can still find lower ones. A sputtered or ALD film isn't made so, and its structure may differ.", "known_errors": "At three sites in r²SCAN with a whole hole, a 3×3×3 mesh in place of the four k-points changed the cross-section by 1% on average, and moved the edge and peaks by at most 0.1 eV, though a faint peak can come or go. No larger cell was tried, and no second code has repeated a spectrum.", "lab_check": "Six measured peaks of crystalline β-Ga₂O₃, In₂O₃ and Mg(OH)₂ were compared with our nearest ones. On the scale that we had fixed beforehand, from the highest peaks of ZnO and MgO, r²SCAN's with a whole hole were 1.0 eV off on average, or 30% of the peaks' spacing, which misses our bar of 15%. That matched different peaks of MgO, so after seeing the spectra we set the scale here on ZnO alone. On it the miss is 0.5 eV (15%) with a whole hole in either functional, which is no fresh test. Half a hole does as well on the oxides, but gives no separate first peak in the hydroxide. The heights weren't checked, and we found no measured spectrum of a film like these or of a defect.", "series": "O K edges: oxygen vacancies in amorphous In–Zn oxide (In:Zn = 2:1)", "cell": {"name": "cell 5, site 141", "atoms_with_no_defect": "In48 Zn24 O96", "side_Å": 12.98, "film's_density_g/cm³": 6.48}, "charge": "+2", "metals_about_the_vacant_site_in_the_perfect_film": "In2Zn2", "atoms_within_4_Å_of_the_defect_or_described_below,_by_their_numbers_in_this_cell,_xyz_in_Å": "the vacant site: 0.00 0.00 0.00; Zn 67: -1.57 0.37 -1.23; O 141: 1.15 -1.81 0.45; In 13: -0.90 -1.48 1.34; Zn 54: 1.04 -1.29 -1.53; In 45: 0.85 1.42 1.77; O 105: -2.41 -0.40 0.43; O 84: -0.91 -1.25 -1.99; O 78: 0.15 -0.36 2.76; O 144: -1.64 2.19 -0.63; O 119: 2.69 0.48 1.02; O 136: -1.33 1.90 2.06; O 153: 2.54 -0.11 -1.94; O 145: 0.98 3.12 0.64; O 134: -1.11 -3.34 0.31; In 30: -3.14 1.52 0.95; In 19: 3.26 -1.69 0.85; O 95: 0.87 -3.26 -1.87; O 163: -2.06 1.21 -3.11; In 9: 3.64 1.29 -0.71", "about_this_form": ["The film doesn't go back once this defect is undone, so its changes include a lasting rearrangement."], "O": "atom 119", "is": "the most changed O within 4 Å", "neighbours_(and_how_many_O_each_metal_has)": "In at 2.14 Å (5 O), In at 2.17 Å (6 O), In at 2.19 Å (5 O), In at 2.25 Å (5 O)", "from_the_defect_Å": 2.91, "in_the_perfect_film": "In at 2.07 Å (5 O), In at 2.08 Å (6 O), In at 2.08 Å (5 O)", "moved_from_there_Å": 0.12, "initial-state_shift_in_r²SCAN_eV": 0.72, "of_which_the_change_from_the_perfect_film_eV": 0.76, "absorption_in_the_perfect_film": {"cross-section_in_Mb_at_every_0.5_eV_from_528_eV": {"r²SCAN, whole hole": "0.00 0.00 0.00 0.00 0.01 0.04 0.10 0.22 0.43 0.68 0.89 0.97 0.85 0.72 0.73 0.71 0.67 0.69 0.69 0.58 0.54 0.59 0.65 0.68 0.64 0.55 0.47 0.41 0.36 0.32 0.29 0.31 0.36 0.36 0.34 0.32 0.32 0.34 0.37 0.41 0.44", "r²SCAN, half a hole": "0.00 0.00 0.00 0.01 0.03 0.08 0.16 0.28 0.45 0.64 0.85 0.95 0.90 0.89 0.89 0.80 0.78 0.84 0.79 0.69 0.66 0.71 0.82 0.87 0.80 0.70 0.62 0.54 0.46 0.38 0.36 0.40 0.41 0.39 0.37 0.36 0.36 0.39 0.42 0.45 0.50", "LAK, whole hole": "0.00 0.00 0.00 0.00 0.01 0.04 0.10 0.23 0.43 0.67 0.85 0.94 0.85 0.73 0.72 0.68 0.63 0.66 0.66 0.55 0.51 0.57 0.62 0.64 0.62 0.54 0.47 0.41 0.37 0.32 0.29 0.31 0.35 0.35 0.33 0.32 0.33 0.34 0.37 0.40 0.43"}, "peaks_in_eV_(and_Mb)": {"r²SCAN, whole hole": "533.5 (0.97), 536.7 (0.71), 539.5 (0.68), 544.3 (0.37)", "r²SCAN, half a hole": "533.5 (0.95), 536.6 (0.84), 539.4 (0.87), 543.8 (0.41)", "LAK, whole hole": "533.5 (0.94), 536.7 (0.68), 539.6 (0.64), 544.2 (0.36)"}, "edge_eV": {"r²SCAN, whole hole": 531.58, "r²SCAN, half a hole": 531.4, "LAK, whole hole": 531.55}, "mean_energy_eV": {"r²SCAN, whole hole": 538.39, "r²SCAN, half a hole": 538.5, "LAK, whole hole": 538.4}}, "absorption_with_the_defect": {"cross-section_in_Mb_at_every_0.5_eV_from_528_eV": {"r²SCAN, whole hole": "0.00 0.00 0.00 0.00 0.00 0.01 0.05 0.19 0.54 1.00 1.17 1.05 0.85 0.70 0.63 0.61 0.63 0.67 0.63 0.61 0.56 0.51 0.53 0.56 0.59 0.59 0.56 0.46 0.37 0.35 0.37 0.38 0.40 0.40 0.34 0.31 0.34 0.35 0.34 0.36 0.36", "r²SCAN, half a hole": "0.00 0.00 0.00 0.00 0.01 0.04 0.11 0.28 0.60 0.95 1.14 1.14 0.98 0.88 0.80 0.74 0.81 0.81 0.78 0.73 0.66 0.64 0.65 0.68 0.73 0.76 0.67 0.52 0.47 0.47 0.45 0.46 0.48 0.42 0.37 0.38 0.40 0.39 0.41 0.41 0.40", "LAK, whole hole": "0.00 0.00 0.00 0.00 0.00 0.01 0.06 0.22 0.59 1.00 1.09 0.96 0.80 0.68 0.63 0.61 0.62 0.65 0.61 0.59 0.53 0.48 0.50 0.53 0.56 0.57 0.55 0.46 0.37 0.35 0.37 0.38 0.40 0.39 0.33 0.29 0.33 0.35 0.34 0.36 0.36"}, "peaks_in_eV_(and_Mb)": {"r²SCAN, whole hole": "532.9 (1.17), 536.5 (0.67), 540.3 (0.60), 544.2 (0.41)", "r²SCAN, half a hole": "533.2 (1.16), 536.2 (0.83), 540.4 (0.76)", "LAK, whole hole": "532.8 (1.10), 536.5 (0.65), 540.5 (0.57), 544.2 (0.40)"}, "edge_eV": {"r²SCAN, whole hole": 531.62, "r²SCAN, half a hole": 531.42, "LAK, whole hole": 531.56}, "mean_energy_eV": {"r²SCAN, whole hole": 538.28, "r²SCAN, half a hole": 538.35, "LAK, whole hole": 538.27}}, "change_from_the_perfect_film_eV": {"edge": {"r²SCAN, whole hole": 0.05, "r²SCAN, half a hole": 0.02, "LAK, whole hole": 0.0}, "mean energy": {"r²SCAN, whole hole": -0.11, "r²SCAN, half a hole": -0.15, "LAK, whole hole": -0.13}}, "run_times": ["r²SCAN ground state, with core levels and field gradients, in VASP, 2 runs (167 to 168 atoms): 596 to 785 s each on 16 vCPUs (AMD EPYC).", "r²SCAN single point with a core hole, and its absorption at that density, in VASP, 2 runs (167 to 168 atoms): 1,615 to 2,892 s each on 16 vCPUs (Intel Xeon).", "r²SCAN single point with half a core hole, and its absorption at that density, in VASP, 2 runs (167 to 168 atoms): 2,090 to 2,360 s each on 16 vCPUs (AMD EPYC).", "LAK single point with a core hole, and its absorption at that density, in VASP, 2 runs (167 to 168 atoms): 2,035 to 3,054 s each on 16 vCPUs (AMD EPYC).", "LAK ground state, with core levels and field gradients, in VASP, 2 runs (167 to 168 atoms): 674 to 720 s each on 16 vCPUs (AMD EPYC)."]}